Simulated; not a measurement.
{"formula": "C6H4N2O4", "space_group": "P2_1/c", "property": "Bader charges", "method": {"name": "r²SCAN+rVV10, with Bader's analysis of the density", "program": "our DFT code", "known_error": "In our tests on over 100 crystals, our DFT code's and VASP's mean charges of an element differed by 0.01 e in the median, and by about 0.3 e at most, in perchlorates, where our DFT code's match a calculation with all the electrons."}, "notes": ["Sites are numbered by element in the order of the structure's list, and are given only where an element's atoms differ by 0.05 e or more.", "A Bader charge is not an oxidation state: in a salt it's usually smaller, and in an alloy it also counts how the atoms share the space.", "Our own script averages the atoms' charges, and gives any maximum of the density on a bond between two like atoms of a non-metal or metalloid to those atoms.", "The remaining notes are on the crystal's structure and ground state.", "In a crystal of molecules, the gap in r²SCAN+rVV10 was typically 35 to 45% narrower than by G₀W₀ in our tests."], "structure": {"cell": {"a": 5.616, "b": 5.323, "c": 11.836, "beta": 115.97}, "sites": [["C", "4e", 0.0237, 0.1928, 0.4314], ["C", "4e", 0.2256, 0.589, 0.1038], ["C", "4e", 0.2499, 0.109, 0.5337], ["H", "4e", 0.3951, 0.6599, 0.1845], ["H", "4e", 0.4388, 0.1989, 0.5583], ["O", "4e", 0.1539, 0.5037, 0.7225], ["O", "4e", 0.2727, 0.0317, 0.8766], ["N", "4e", 0.0496, 0.0994, 0.8564]], "relaxed_in": "r²SCAN+rVV10", "starting_structure": "a measured one from the Crystallography Open Database"}, "values": {"mean_charges_e": {"C": 0.1, "H": 0.15, "O": -0.48, "N": 0.39}, "charges_of_unlike_sites_e": {"C1": 0.21, "C2": 0.04, "C3": 0.03}, "mean_basin_volumes_Å3": {"C": 10.4, "H": 5.2, "O": 15.5, "N": 6.9}}, "ground_state": {"method": "r²SCAN+rVV10", "program": "our DFT code", "energy_above_hull_meV_per_atom": 597, "magnetic_order": "none"}, "run_times": {"this_property": ["Our DFT code, r²SCAN+rVV10 single point with Bader charges (32 atoms, 147 k-points): 14 s on 16 vCPUs (AMD EPYC)."]}}